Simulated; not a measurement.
{"formula": "Zr6Ni2N", "space_group": "C2/m", "property": "electric field gradients and quadrupole couplings", "method": {"name": "r²SCAN", "program": "our DFT code", "known_error": "In our tests on 74 crystals, 83 quadrupole couplings of various elements lay typically 10% from the measured ones, and within 25% four times in five, though small ones can be far off."}, "notes": ["The gradients are for atoms at rest. Vzz is the tensor's principal value of largest size. A coupling is the size of eQVzz/h, for the isotope's tabulated quadrupole moment Q (Stone, IAEA, INDC(NDS)-0833, 2021). A site's number counts its element's sites in the structure's order.", "The gradient at Ni is less sure than the known error says. In our repeats of gradients over 0.3 × 10²¹ V/m² that passed our other checks, our DFT code's and VASP's sizes differed by over a quarter at 17 of 48 sites of Ni and 12 of 44 of Ir, against 4% of all others."], "caution": "Some of these results are doubtful; see the notes after them.", "values": {"sites": {"Zr1": {"Vzz_1e21_V_per_m2": -3.65, "asymmetry": 0.82, "isotope": "91Zr", "quadrupole_coupling_size_MHz": 15.5, "highest_NQR_line_MHz": 4.23}, "Zr2": {"Vzz_1e21_V_per_m2": -2.8, "asymmetry": 0.51, "isotope": "91Zr", "quadrupole_coupling_size_MHz": 11.9, "highest_NQR_line_MHz": 3.41}, "Zr3": {"Vzz_1e21_V_per_m2": 6.67, "asymmetry": 0.12, "isotope": "91Zr", "quadrupole_coupling_size_MHz": 28.4, "highest_NQR_line_MHz": 8.49}, "Ni": {"Vzz_1e21_V_per_m2": 5.93, "asymmetry": 0.69, "isotope": "61Ni", "quadrupole_coupling_size_MHz": 23.2, "highest_NQR_line_MHz": 12.5}, "N": {"Vzz_1e21_V_per_m2": 0.37, "asymmetry": 0.78, "Vzz_axis": "towards a neighbouring Zr", "isotope": "14N", "quadrupole_coupling_size_MHz": 0.183, "highest_NQR_line_MHz": 0.172}}}, "structure": {"cell": {"a": 10.954, "b": 3.307, "c": 8.948, "beta": 92.18}, "sites": [["Zr", "4i", 0.0728, 0, 0.2433], ["Zr", "4i", 0.3635, 0, 0.44], ["Zr", "4i", 0.3699, 0, 0.0587], ["Ni", "4i", 0.2376, 0, 0.7498], ["N", "2a", 0, 0, 0]], "relaxed_in": "r²SCAN", "starting_structure": "a calculated one from the Alexandria database"}, "ground_state": {"method": "r²SCAN", "program": "our DFT code", "energy_above_hull_meV_per_atom": 11, "magnetic_order": "none"}, "notes_on_the_results": {"notes": ["By Löwdin's projections, N's p orbital along the axis of Vzz holds 1.39 electrons, and the two across it 1.40 each on average. These counts move charge from anions to cations, so they compare only between sites with like neighbours, and to about 0.03 electron. In our tests an imbalance of under 0.2 electron followed the gradient poorly.", "At Zr1, Zr2, Zr3 and Ni, a coarser mesh of k-points may change the gradient by up to a quarter, or by 0.04 × 10²¹ V/m² where it is small.", "Where the asymmetry is near 1, Vzz's sign and axis say little."]}, "run_times": {"this_property": ["Our DFT code, r²SCAN single point with electric field gradients, 2 runs (9 atoms): 22 s (1,176 k-points) and 44 s (2,592 k-points) on 16 vCPUs (AMD EPYC).", "Our DFT code, r²SCAN single point (9 atoms, 600 k-points): 24 s on 16 vCPUs (AMD EPYC).", "Together these used 24 vCPU-minutes."]}}